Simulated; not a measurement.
{"formula": "HgBeSe2", "space_group": "I-42d", "property": "piezoelectric response", "method": {"name": "r²SCAN, from the Berry phases and stresses of strained cells, the Born charges and the vibrations at Γ, at 0 K", "program": "dft", "known_error": "In our tests of r²SCAN on three crystals like wurtzite, d₃₃ was 2 to 20% from the measured one, and a soft crystal's coefficients, or those whose electrons' and atoms' parts largely cancel, can be much further off."}, "notes": ["The coefficients are the independent ones of one domain, in Voigt's notation, with x along a and y in the plane of a and b. e is for a held strain, and d for a free crystal.", "The values leave out spin–orbit coupling.", "The remaining notes are on the crystal's structure and ground state.", "The gap in r²SCAN is typically 20 to 30% too narrow, by our tests."], "caution": "Some of these results are doubtful; see the notes after them.", "structure": {"cell": {"a": 5.743, "c": 10.849}, "sites": [["Hg", "4a", 0, 0, 0], ["Be", "4b", 0, 0, 0.5], ["Se", "8d", 0.3128, 0.25, 0.125]], "relaxed_in": "r²SCAN", "starting_structure": "a calculated one from the Alexandria database"}, "values": {"largest_longitudinal_e_C_per_m2": 0.15, "largest_longitudinal_d_pC_per_N": 2.0, "largest_shear_d_pC_per_N": 6.2, "size_of_hydrostatic_d_pC_per_N": 0.0, "largest_longitudinal_g_mV_m_per_N": 14.8, "largest_thickness_coupling_k2_percent": 0.1, "largest_shear_thickness_coupling_k2_percent": 1.1, "largest_clamped_film_e31f_C_per_m2": 0.23, "largest_harvesting_figure_GPa": 0.4, "e_C_per_m2": {"e14": 0.23, "e36": -0.07}, "d_pC_per_N": {"d14": 6.2, "d36": -1.8}, "elastic_constants_GPa": {"C11": 94.3, "C12": 52.7, "C13": 50.1, "C33": 80.4, "C44": 37.7, "C66": 41.6}}, "ground_state": {"method": "r²SCAN", "program": "dft", "energy_above_hull_meV_per_atom": 30, "magnetic_order": "none"}, "notes_on_the_results": {"notes": ["The longitudinal e is largest in size along (x, y, z) = (0.58, 0.58, 0.58), at +0.15 C/m². Of that, −0.91 comes from the electrons with the atoms held, and +1.06 from the atoms' shifts.", "A plate's most nearly longitudinal thickness vibration has a coupling k² of up to 0.1%, with the plate's normal along (x, y, z) = (0.59, 0.59, 0.56). Along it, the static permittivity with the cell held is 15.4, and the stiffness against stretching is 116 GPa. A shear thickness vibration's k² is up to 1.1%, with the normal along the lattice's [110]. Its motion is along (x, y, z) = (0.00, 0.00, 1.00), with an e of 0.23 C/m² in size and a stiffness at zero field of 37.7 GPa. The static permittivity along that normal is 14.3.", "In a film that its substrate holds in the plane, the transverse coefficient e₃₁,f, which is the charge on its faces for a stretch in the plane, is up to 0.23 C/m² in size, with the film's normal along a. With that normal, e₃₁,f is −0.23 C/m² for a stretch along (x, y, z) = (0.00, 0.71, −0.71), against +0.23 for one across that. Of the −0.23, +0.73 comes from the electrons with the atoms held, and −0.96 from the atoms' shifts, to which the vibration at 99 cm⁻¹ (57% Se and 38% Hg, by kinetic energy) gives −0.52. The harvesting figure e₃₁,f²/ε is up to 0.4 GPa, with the normal along a, where the film's relative permittivity is 14.3.", "In size, the largest longitudinal d is 2.0 pC/N, along (x, y, z) = (0.58, 0.58, 0.58). The largest voltage coefficient g of a plate with electrodes on its faces, which is d over the free crystal's permittivity, both along its normal, is 14.8 mV m/N, along (x, y, z) = (0.59, 0.59, 0.55). The largest shear coefficient of any cut is 6.2 pC/N in size, with the field along a, and the shear in the plane normal to the field. The crystal isn't polar, so an equal pressure on all sides gives no polarisation.", "The electrons' and the atoms' parts largely cancel, so e and the figures that follow from it are rough."]}, "run_times": {"this_property": ["r²SCAN DFPT Γ-point phonons, permittivity and Born charges with their ground state (8 atoms, 147 k-points, further k-points of its own for the field's response): 46 s on 16 vCPUs (AMD EPYC).", "r²SCAN single point with Berry-phase polarisation, 5 runs (8 atoms, 6×6×6 k-mesh): 35 to 56 s each on 4 vCPUs (AMD EPYC), summing to 3.9 min.", "Together these used 28 vCPU-minutes."]}}